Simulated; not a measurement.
{"formula": "Ra2Ag3CuSn2S8", "space_group": "P1", "property": "relaxed structure and formation energy", "method": {"name": "r²SCAN+rVV10", "program": "dft", "known_error": "On compounds with a large volume per atom in our tests, it missed measured formation enthalpies by 0.06 eV per atom and volumes by 1.7% on average."}, "notes": ["A learned potential took the relaxation's first steps, and DFT finished it. No distortion of lower symmetry was looked for, except any that an order of spins or orbitals brings, so the crystal may be unstable against one.", "The values with spin–orbit coupling rest on a further run, with no atom moved. All the others leave it out.", "The hull is built from a list of measured and predicted phases of these elements, in the same method. Most of those were relaxed by a learned potential and then loosely by DFT, which in a few left the potential's cell as it was.", "In our tests the cohesive energies of 22 transition metals missed by 0.4 eV per atom on average, and a compound carries its elements' errors in proportion.", "A label such as Ag1 counts that element's sites, in the structure's order.", "Our list of phases has no other structure of this formula, so none was compared.", "Nearly all the compounds of Ra from which the hull is built are copies of like elements' compounds, so a missing competing phase is likelier than usual.", "Radium has no stable isotope, so this crystal is radioactive.", "r²SCAN+rVV10 puts Cu's and Ag's filled d levels too high, so such a compound's gap is typically 0.6 to 1.1 eV too narrow, and can close."], "caution": "Some of these results are doubtful; see the notes after them.", "values": {"formation_energy_eV_per_atom": -0.908, "energy_above_hull_meV_per_atom": 13, "cohesive_energy_eV_per_atom": 3.94, "band_gap_eV": 0.93, "density_g_per_cm3": 5.45, "volume_Å3_per_atom": 25.4, "magnetic_order": "none", "formation_energy_with_spin_orbit_eV_per_atom": -0.904, "band_gap_with_spin_orbit_eV": 0.93, "dimensions_of_bonding": 3, "is_polar": true, "nearest_neighbours_Å": {"Cu–S": 2.2, "Sn–S": 2.4, "Ag–S": 2.44, "Ra–S": 3.29}, "neighbours": {"Ag1": "4 S (2 at 2.44, 1 at 2.95 and 1 at 3.04 Å, the nearest two 174° apart) and 1 Ag at 3.00 Å [AgS₄, with angles of 86 to 174°]", "Ag2": "4 S (2 at 2.45, 1 at 2.88 and 1 at 2.89 Å, the nearest two 174° apart) and 1 Ag at 3.00 Å [AgS₄, with angles of 87 to 174°]", "Ag3": "4 S (2 at 2.45 to 2.46, 1 at 2.90 and 1 at 3.25 Å, the nearest two 178° apart) and 1 Cu at 2.98 Å [AgS₄, with angles of 86 to 178°; 2 more S at 3.53 to 3.62 Å]", "Ra1 and Ra2": "8 S at 3.29 to 3.40 Å", "Cu": "3 S (1 at 2.20, 1 at 2.22 and 1 at 2.48 Å, the nearest two 160° apart) and 1 Ag at 2.98 Å [CuS₃, flat, with angles of 97, 103 and 160°]", "Sn1 and Sn2": "4 S at 2.40 to 2.42 Å [SnS₄ tetrahedron]", "S1, S3, S6 and S8": "1 Sn at 2.40 to 2.41 Å, 2 Ag (1 at 2.44 to 2.45 and 1 at 2.88 to 2.95 Å) and 2 Ra at 3.31 to 3.39 Å", "S2": "1 Sn at 2.41 Å, 1 Ag at 2.46 Å, 1 Cu at 2.48 Å and 2 Ra at 3.30 and 3.36 Å", "S4": "1 Sn at 2.40 Å, 1 Ag at 2.44 Å (Sn–S–Ag 99°) and 2 Ra at 3.29 and 3.34 Å", "S5 and S7": "1 Cu at 2.20 to 2.22 Å, 1 Sn at 2.41 to 2.42 Å (Cu–S–Sn 97 to 111°), 1 Ag at 3.04 to 3.25 Å and 2 Ra at 3.31 to 3.40 Å"}, "shortest_distances_of_other_pairs_Å": {"Cu–Sn": 3.48, "Ag–Sn": 3.59, "Ra–Cu": 3.74, "Ag–Ra": 3.9}, "lowest_mixture_of_other_formulas": [{"formula": "RaAg2SnS4", "space_group": "I222", "share_of_atoms": 0.667, "formation_energy_eV_per_atom": -0.91, "structure_is_by_analogy": true}, {"formula": "Cu3SnS4", "space_group": "I-42m", "share_of_atoms": 0.167, "formation_energy_eV_per_atom": -0.438, "structure_is_from": "Alexandria"}, {"formula": "Ra2SnS4", "space_group": "P2_1/c", "share_of_atoms": 0.146, "formation_energy_eV_per_atom": -1.653, "structure_is_by_analogy": true}, {"formula": "Ag", "share_of_atoms": 0.021}], "energy_above_that_mixture_meV_per_atom": 13}, "structure": {"cell": {"a": 6.421, "b": 6.503, "c": 10.654, "alpha": 79.49, "beta": 80.54, "gamma": 69.17}, "sites": [["Ag", "1a", 0, 0, 0], ["Ag", "1a", 0.1862, 0.1773, 0.181], ["Ag", "1a", 0.5049, 0.4955, 0.5007], ["Ra", "1a", 0.0953, 0.067, 0.5939], ["Ra", "1a", 0.5938, 0.5837, 0.0889], ["Cu", "1a", 0.745, 0.6373, 0.6677], ["Sn", "1a", 0.3409, 0.3394, 0.8374], ["Sn", "1a", 0.8463, 0.8204, 0.3433], ["S", "1a", 0.1349, 0.5117, 0.0224], ["S", "1a", 0.1594, 0.5329, 0.6483], ["S", "1a", 0.2224, 0.8259, 0.3224], ["S", "1a", 0.3494, 0.9632, 0.8595], ["S", "1a", 0.6438, 0.9577, 0.5396], ["S", "1a", 0.6694, 0.0394, 0.157], ["S", "1a", 0.716, 0.3558, 0.8109], ["S", "1a", 0.8533, 0.4434, 0.3571]], "relaxed_in": "r²SCAN+rVV10", "before_relaxation": {"source": "a guess, made by putting other elements into another crystal's structure, with its cell estimated from like compounds, by learned potentials and a fit to DFT's volumes", "space_group": "P1", "cell": {"a": 6.533, "b": 6.593, "c": 10.827, "alpha": 78.65, "beta": 79.27, "gamma": 68.63}, "sites": [["Ag", "1a", 0, 0, 0], ["Ag", "1a", 0.1933, 0.1801, 0.1839], ["Ag", "1a", 0.4971, 0.4848, 0.4863], ["Ra", "1a", 0.1068, 0.0613, 0.5949], ["Ra", "1a", 0.6042, 0.5851, 0.0851], ["Cu", "1a", 0.7694, 0.6318, 0.6709], ["Sn", "1a", 0.3502, 0.3382, 0.8364], ["Sn", "1a", 0.8544, 0.8151, 0.3442], ["S", "1a", 0.1505, 0.5082, 0.0213], ["S", "1a", 0.17, 0.5261, 0.6493], ["S", "1a", 0.2254, 0.8243, 0.3198], ["S", "1a", 0.3483, 0.9688, 0.8611], ["S", "1a", 0.6606, 0.946, 0.5424], ["S", "1a", 0.6764, 0.0345, 0.1613], ["S", "1a", 0.7201, 0.3546, 0.8098], ["S", "1a", 0.8574, 0.4426, 0.358]]}}, "notes_on_the_results": {"notes": ["Through its 4 S, Ag1 shares edges with 4 Ra, and corners with 2 Ag (Ag–S–Ag 142 to 143°), 1 Cu and 4 Sn. Through its 4 S, Ag2 shares edges with 4 Ra, and corners with 4 Ag (Ag–S–Ag 142 to 148°) and 4 Sn. Through its 4 S, Ag3 shares edges with 4 Ra, and corners with 2 Ag (Ag–S–Ag 143 to 148°), 2 Cu and 4 Sn. Through its 8 S, Ra1 shares edges with 5 Ag, 2 Cu and 2 Sn, and corners with 8 Ra, 1 Cu and 4 Sn. Through its 8 S, Ra2 shares edges with 7 Ag and 2 Sn, and corners with 8 Ra, 1 Cu and 4 Sn. Through its 3 S, Cu shares edges with 2 Ra, and corners with 3 Ag, 2 Ra and 3 Sn. Through its 4 S, Sn1 shares edges with 2 Ra, and corners with 5 Ag, 4 Ra and 2 Cu. Through its 4 S, Sn2 shares edges with 2 Ra, and corners with 7 Ag, 4 Ra and 1 Cu.", "The formation energy is relative to fcc Ag, bcc Ra, fcc Cu, grey Sn and orthorhombic S₈.", "No moments survive from a start with parallel spins.", "Whether the band gap is direct is left open, since the calculated cell is nearly 2 copies of a smaller one, whose bands it folds together."]}, "run_times": {"relaxation_and_ground_state": ["The learned potential PET-MAD, first guess at the structure, which DFT may not use (16 atoms): 14 s on 4 vCPUs (AMD EPYC).", "r²SCAN+rVV10 single point, 3 runs (16 atoms): from 38 s (32 k-points) to 2.3 min (24 k-points, spin-polarised) on 16 vCPUs (Intel Xeon), summing to 4.5 min.", "r²SCAN+rVV10 relaxation (16 atoms, 24 k-points, 9 steps): 3.2 min on 16 vCPUs (Intel Xeon).", "r²SCAN+rVV10 single point with band energies, 3 runs (16 atoms, 60 k-points): from 35 s (bands at 30 k-points) to 3.7 min (bands at 176 k-points) on 16 vCPUs, summing to 6.0 min.", "r²SCAN+rVV10+SOC single point with band energies (16 atoms, 32 k-points, bands at 13 k-points): 4.7 min on 16 vCPUs (Intel Xeon).", "Together these used 4.9 vCPU-hours."]}}